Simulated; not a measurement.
{"formula": "Na2NpGeTe4", "space_group": "P2/m", "property": "orbital make-up of the electronic states", "method": {"name": "r²SCAN+rVV10, with Löwdin's projections of the states", "program": "our DFT code", "known_error": "In our tests on 61 crystals, our DFT code and VASP agreed within 0.05 eV on a centre and 1 point on a share nine times in ten, but another choice of orbitals often changes a share by 10 to 60% of itself, and typically moves a centre by 0.1 eV, or by 0.3 for an early metal's d and 0.7 for a metal's p."}, "notes": ["Our DFT code projects the states on free atoms' orbitals, made orthogonal by Löwdin's method, and our own script averages over energy, so counts and shares are approximate.", "A shell's centre is the mean energy of the middle 80% of its filled states, over all its element's atoms, and its marks are the means around their 10% and 90% points. Its count includes its share of the bonds, so a formally empty shell has one too.", "Energies are from the valence-band top, and states are counted down to −12 eV, or −17 for Np 6d, Ge 4s, Ge 4p, Te 5s and Te 5p. A shell may have gaps between its marks, so its centre is a mean and needn't be a level. Weight in a distant band can pull a mark far out, and the centre too.", "In reality the 5f states of Np are much changed by spin–orbit coupling and by correlation, which are left out, so their figures are only a rough guide.", "The shares of the highest filled and the lowest empty state are means over any states that are degenerate with them. Those within 0.3 eV can differ, since a flatter band nearby can outweigh that state.", "The rest of the states lies in shells that aren't named, such as most elements' outer s, or in no orbital, as between the atoms. Most metals' empty p shells aren't projected on, so their neighbours' counts and shares take in part of that weight.", "The d shell of Np is wide enough to take in part of the neighbours' states, so its weight in the filled states can be too high.", "These states are calculated without spin–orbit coupling, which would split Te 5p.", "The remaining notes are on the crystal's structure and ground state.", "A partly filled 5f shell has several states in r²SCAN, and a calculation can end in one that is up to 0.1 eV per atom above the lowest, with another gap and another ranking of the magnetic orders.", "The ground state's moments on neptunium are the spins alone, without the orbital moments that spin–orbit coupling brings. The real moments on neptunium, and their order, may be quite different, or they may vanish.", "r²SCAN+rVV10 can choose the wrong magnetic order, or give one to a crystal that really has none."], "caution": "The crystal's structure or ground state is in some doubt; see the notes after the results.", "structure": {"cell": {"a": 7.641, "b": 4.391, "c": 7.681, "beta": 108.69}, "sites": [["Na", "1a", 0, 0, 0], ["Na", "1e", 0.5, 0.5, 0], ["Np", "1f", 0, 0.5, 0.5], ["Ge", "1g", 0.5, 0, 0.5], ["Te", "2m", 0.249, 0, 0.7311], ["Te", "2n", 0.2591, 0.5, 0.2758]], "relaxed_in": "r²SCAN+rVV10", "starting_structure": "a calculated one from the Alexandria database"}, "values": {"filled_shells": {"Np 6d": {"electrons_per_atom": 2.4, "centre_eV": null, "lower_mark_eV": null, "upper_mark_eV": -1.0}, "Np 5f": {"electrons_per_atom": 4.0, "centre_eV": -1.24, "lower_mark_eV": -1.9, "upper_mark_eV": -0.7}, "Ge 4s": {"electrons_per_atom": 1.9, "centre_eV": -6.69, "lower_mark_eV": -10.5, "upper_mark_eV": -0.6}, "Ge 4p": {"electrons_per_atom": 2.0, "centre_eV": null, "lower_mark_eV": null, "upper_mark_eV": -1.5}, "Te 5s": {"electrons_per_atom": 1.7, "centre_eV": -10.52, "lower_mark_eV": -11.2, "upper_mark_eV": -8.6}, "Te 5p": {"electrons_per_atom": 4.5, "centre_eV": -1.96, "lower_mark_eV": -3.5, "upper_mark_eV": -0.7}}, "shares_within_0.3_eV_of_the_valence_band_top_percent": {"Te 5p": 60, "Ge 4s": 15, "Np 5f": 14, "Np 6d": 7, "Ge 4p": 1, "the rest": 2}, "shares_within_0.3_eV_of_the_conduction_band_bottom_percent": {"Np 5f": 77, "Te 5p": 16, "Np 6d": 3, "Ge 4p": 1, "Ge 4s": 1, "the rest": 2}, "shares_of_the_highest_filled_state_percent": {"Te 5p": 46, "Np 5f": 39, "Ge 4s": 12, "Ge 4p": 1, "the rest": 2}, "shares_of_the_lowest_empty_state_percent": {"Np 5f": 81, "Te 5p": 14, "Np 6d": 1, "the rest": 3}}, "ground_state": {"method": "r²SCAN+rVV10", "program": "our DFT code", "energy_above_hull_meV_per_atom": 65, "magnetic_order": "antiferromagnetic"}, "notes_on_the_results": {"notes": ["Part of Np 6d lies far down, among the s bands, which pull its lower mark down to −10.6 eV, and can pull its centre too, which comes out at −3.24 eV, so neither is given as a value.", "Part of Ge 4p lies far down, among the s bands, which pull its lower mark down to −9.7 eV, and can pull its centre too, which comes out at −3.50 eV, so neither is given as a value.", "The remaining notes are on the crystal's structure and ground state.", "In r²SCAN+rVV10, a gap as narrow as this crystal's is often half the real one, or less."]}, "run_times": {"this_property": ["Our DFT code, r²SCAN+rVV10 single point with density of states (16 atoms, 84 k-points, 455-point k-mesh for the density of states, spin-polarised): 2.9 min on 16 vCPUs (AMD EPYC)."]}}